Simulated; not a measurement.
{"formula": "SrBi4S7", "space_group": "Cm", "property": "lattice thermal conductivity", "of": {"temperature_K": 300}, "method": {"name": "harmonic phonons by finite displacements in r²SCAN+rVV10", "program": "Our DFT code for the forces and phonopy 4.13 for the interpolation, with our own scripts for the force constants and sums", "known_error": "In our tests of r²SCAN, 11 of 136 crystals with a measured structure had an imaginary mode, and in 7 crystals whose lowest mode was at 20i to 73i cm⁻¹, VASP's lay within 9 cm⁻¹ of it."}, "notes": ["Wavevectors q are in the reciprocal axes of the conventional cell.", "The vibrations are calculated without spin–orbit coupling, which can shift them with such heavy atoms.", "The remaining notes are on the crystal's structure and ground state.", "Without spin–orbit coupling, the gap in r²SCAN+rVV10 of a compound of Pb, Bi or Po can be far wider than the real one, as it is in PbTe and Bi₂Te₃.", "With spin–orbit coupling a gap in r²SCAN+rVV10 is usually too narrow, so it needn't be nearer the real one than the gap without."], "caution": "Some of these results are doubtful; see the notes after them.", "values": {"conductivity_W_per_m_K": null}, "structure": {"cell": {"a": 13.95, "b": 4.025, "c": 11.572, "beta": 102.98}, "sites": [["Sr", "2a", 0, 0, 0], ["Bi", "2a", 0.1485, 0, 0.4674], ["Bi", "2a", 0.2497, 0, 0.8687], ["Bi", "2a", 0.4378, 0, 0.5933], ["Bi", "2a", 0.7695, 0, 0.198], ["S", "2a", 0.0708, 0, 0.6774], ["S", "2a", 0.1468, 0, 0.2313], ["S", "2a", 0.3769, 0, 0.0832], ["S", "2a", 0.5137, 0, 0.4023], ["S", "2a", 0.6483, 0, 0.9776], ["S", "2a", 0.808, 0, 0.4601], ["S", "2a", 0.8453, 0, 0.7809]], "relaxed_in": "r²SCAN+rVV10", "starting_structure": "a calculated one from the Alexandria database"}, "ground_state": {"method": "r²SCAN+rVV10", "program": "our DFT code", "energy_above_hull_meV_per_atom": 36, "magnetic_order": "none"}, "notes_on_the_results": {"notes": ["No conductivity was calculated, since the Boltzmann equation needs every phonon to be real.", "There are imaginary modes at 1 of the 6 wavevectors that were calculated. The lowest calculated mode is 14i cm⁻¹ at q = (0, 0, 1/2). It has 80% of its kinetic energy on Bi and 15% on S, and moves the atoms mostly along b. Bi moves furthest. So the crystal would probably distort at 0 K, unless zero-point motion prevents it. Heat can make such a structure stable, which harmonic phonons can't show."]}, "run_times": {"this_property": ["Our DFT code, r²SCAN+rVV10 single point (12 atoms, 96 k-points): 26 s on 4 vCPUs (AMD EPYC).", "Our DFT code, r²SCAN+rVV10 single point, 192 runs: from 8 s (12 atoms, 96 k-points) to 58 s (24 atoms, 48 k-points) on 16 vCPUs, summing to 71 min.", "Our DFT code, r²SCAN DFPT permittivity and Born charges with their ground state (12 atoms, 80 k-points, 240-point k-mesh for the density and further k-points of its own for the field's response): 4.9 min on 4 vCPUs (AMD EPYC 9R45).", "phonopy, phonon spectrum and thermal properties from given force constants (12 atoms): 5 s on 4 vCPUs (AMD EPYC).", "phonopy, phonon density of states from given force constants (12 atoms): 2 s on 4 vCPUs (AMD EPYC).", "Together these used 19 vCPU-hours."]}}